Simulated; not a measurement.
{"formula": "La2TeO6", "space_group": "P321", "property": "band gap", "method": {"name": "HSE06, without phonons or spin–orbit coupling, but for the values that name the coupling", "program": "dft", "known_error": "In our tests on crystals other than halides to which it gave 4 to 6 eV, HSE06 missed 14 measured band gaps by 0.4 eV on average, nearly always too narrow, and 28 edges of absorption by as much, either way."}, "notes": ["The change that spin–orbit coupling makes to the gap is from HSE06 made self-consistent with it."], "values": {"band_gap_eV": 4.73, "gap_type": "direct", "valence_top_at": "Γ", "conduction_bottom_at": "Γ", "least_direct_gap_eV": 4.73, "band_gap_with_spin_orbit_eV": 4.72, "least_direct_gap_with_spin_orbit_eV": 4.72}, "measured": ["Measured on La2TeO6 (P212121): band gap 4.3 eV (powder, diffuse reflectance).", "Measured on La2TeO6 (P212121): optical gap 4.3 eV (roughly, at an unstated temperature, from a diffuse-reflectance Tauc plot, on a powder)."], "structure": {"cell": {"a": 9.367, "c": 5.521}, "sites": [["La", "3e", 0.395, 0, 0], ["La", "3f", 0.7312, 0, 0.5], ["Te", "1a", 0, 0, 0], ["Te", "2d", "1/3", "2/3", 0.5144], ["O", "6g", 0.0608, 0.1883, 0.2065], ["O", "6g", 0.1409, 0.591, 0.3116], ["O", "6g", 0.2366, 0.473, 0.721]], "relaxed_in": "r²SCAN", "starting_structure": "a guess, made by putting other elements into another crystal's structure, and relaxing or resizing it with learned potentials"}, "ground_state": {"method": "r²SCAN", "program": "dft", "energy_above_hull_meV_per_atom": 29, "band_gap_eV": 3.58, "band_gap_with_spin_orbit_eV": 3.58, "magnetic_order": "none"}, "notes_on_the_results": {"notes": ["The remaining notes are on the crystal's structure and ground state.", "The crystal lies 29 meV per atom above another structure of this formula, one from the Materials Project in space group P2_12_12_1."]}, "run_times": {"this_property": ["HSE06 single point with band energies (27 atoms, 16 k-points, bands at 2 k-points): 45 s on 16 vCPUs (AMD EPYC).", "HSE06 single point (27 atoms, 9 k-points): 12 s on 16 vCPUs (AMD EPYC).", "HSE06+SOC single point (27 atoms, 9 k-points): 75 s on 16 vCPUs (AMD EPYC).", "Together these used 35 vCPU-minutes."]}}